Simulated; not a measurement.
{"formula": "Ra2MoO3F4", "space_group": "Cc", "property": "relaxed structure and formation energy", "method": {"name": "r²SCAN", "program": "dft", "known_error": "On oxides and halides in our tests, it missed measured formation enthalpies by 0.07 eV per atom and volumes by 1% on average."}, "notes": ["A learned potential took the relaxation's first steps, and DFT finished it. No distortion of lower symmetry was looked for, except any that an order of spins or orbitals brings, so the crystal may be unstable against one.", "The values with spin–orbit coupling rest on a further run, with no atom moved. All the others leave it out.", "The hull is built from a list of measured and predicted phases of these elements, in the same method. Most of those were relaxed by a learned potential and then loosely by DFT, which in a few left the potential's cell as it was.", "In our tests the cohesive energies of 22 transition metals missed by 0.4 eV per atom on average, and a compound carries its elements' errors in proportion.", "A label such as Ra1 counts that element's sites, in the structure's order.", "The formation energy is relative to bcc Ra, bcc Mo, O₂ molecules and F₂ molecules.", "Our list of phases has no other structure of this formula, so none was compared.", "Nearly all the compounds of Ra from which the hull is built are copies of like elements' compounds, so a missing competing phase is likelier than usual.", "Radium has no stable isotope, so this crystal is radioactive.", "In a wide-gap oxide of Ti, V, Nb, Ta, Mo or W, the gap in r²SCAN is typically 0 to 15% below the measured edge of absorption, by our tests."], "structure": {"cell": {"a": 11.693, "b": 9.65, "c": 7.334, "beta": 126}, "sites": [["Ra", "4a", 0, 0.1189, 0], ["Ra", "4a", 0.205, 0.3219, 0.6786], ["Mo", "4a", 0.3809, 0.0324, 0.561], ["O", "4a", 0.0522, 0.413, 0.1784], ["O", "4a", 0.2841, 0.178, 0.4011], ["O", "4a", 0.3673, 0.055, 0.7931], ["F", "4a", 0.1871, 0.0791, 0.888], ["F", "4a", 0.3161, 0.4656, 0.0589], ["F", "4a", 0.4521, 0.1673, 0.1761], ["F", "4a", 0.4982, 0.3489, 0.8756]], "relaxed_in": "r²SCAN", "before_relaxation": {"source": "a guess, made by putting other elements into another crystal's structure, with its cell estimated from like compounds, by learned potentials and a fit to DFT's volumes", "space_group": "Cc", "cell": {"a": 11.694, "b": 9.682, "c": 7.333, "beta": 125.86}, "sites": [["Ra", "4a", 0, 0.1264, 0], ["Ra", "4a", 0.1987, 0.3187, 0.6807], ["Mo", "4a", 0.376, 0.0331, 0.5396], ["O", "4a", 0.0511, 0.415, 0.1791], ["O", "4a", 0.2775, 0.1847, 0.4024], ["O", "4a", 0.3571, 0.049, 0.7833], ["F", "4a", 0.171, 0.0771, 0.8672], ["F", "4a", 0.3111, 0.4635, 0.0628], ["F", "4a", 0.4458, 0.1734, 0.1694], ["F", "4a", 0.4908, 0.3472, 0.8723]]}}, "values": {"formation_energy_eV_per_atom": -3.317, "energy_above_hull_meV_per_atom": 0, "cohesive_energy_eV_per_atom": 5.38, "band_gap_eV": 3.68, "gap_is_direct": true, "least_direct_gap_eV": 3.68, "density_g_per_cm3": 6.67, "volume_Å3_per_atom": 16.74, "magnetic_order": "none", "formation_energy_with_spin_orbit_eV_per_atom": -3.314, "band_gap_with_spin_orbit_eV": 3.64, "least_direct_gap_with_spin_orbit_eV": 3.66, "dimensions_of_bonding": 3, "is_polar": true, "nearest_neighbours_Å": {"Mo–O": 1.73, "Mo–F": 2.07, "Ra–F": 2.67}, "neighbours": {"Ra1": "7 F at 2.75 to 3.04 Å and 3 O (1 at 2.92, 1 at 2.93 and 1 at 3.03 Å)", "Ra2": "6 F at 2.67 to 2.95 Å and 4 O (1 at 3.01, 1 at 3.02 and 2 at 3.12 Å) [1 more F at 3.39 Å]", "Mo": "4 O (3 at 1.73 to 1.81 and 1 at 2.06 Å) and 2 F at 2.07 and 2.13 Å [MoO₄F₂ octahedron, uneven bonds, angles 76 to 102°]", "O1 and O2": "1 Mo at 1.73 to 1.75 Å and 3 Ra at 2.92 to 3.12 Å", "O3": "2 Mo at 1.81 and 2.06 Å (148° apart) and 1 Ra at 3.01 Å", "F1": "1 Mo at 2.13 Å and 3 Ra (1 at 2.78, 1 at 2.88 and 1 at 3.04 Å)", "F2 and F4": "4 Ra at 2.67 to 2.85 Å", "F3": "1 Mo at 2.07 Å and 2 Ra at 2.94 and 2.95 Å"}, "shortest_distances_of_other_pairs_Å": {"Mo–Mo": 3.72, "Ra–Mo": 3.77}, "lowest_mixture_of_other_formulas": [{"formula": "RaF2", "space_group": "Fm-3m", "share_of_atoms": 0.6, "formation_energy_eV_per_atom": -4.072}, {"formula": "MoO3", "space_group": "P2_1/c", "share_of_atoms": 0.4, "formation_energy_eV_per_atom": -2.069, "structure_is_from": "the Materials Project"}], "energy_above_that_mixture_meV_per_atom": -46}, "notes_on_the_results": {"notes": ["Through its 3 O and 7 F, Ra1 shares faces with 5 Ra, edges with 2 Ra and 2 Mo, and corners with 4 Ra and 2 Mo. Through its 4 O and 6 F, Ra2 shares faces with 3 Ra, edges with 4 Ra and 3 Mo, and corners with 4 Ra and 1 Mo. Through its 4 O and 2 F, Mo shares edges with 5 Ra, and corners with 3 Ra and 2 Mo (Mo–O–Mo 148°).", "The MoO₃ in the mixture lies 28 meV per atom below a measured form, which is in space group Pnma (COD 9014987).", "The relaxed crystal is itself among the listed phases, one built by analogy with a form of Ba₂MoO₃F₄.", "No moments survive from a start with parallel spins.", "The band gap is direct, at the zone-boundary point k = (0, 1, 0). Here k is in the reciprocal axes of the conventional cell."]}, "run_times": {"relaxation_and_ground_state": ["The learned potential PET-MAD, first guess at the structure, which DFT may not use (20 atoms): 13 s on 4 vCPUs (Intel Xeon).", "r²SCAN single point, 2 runs (20 atoms): 35 s (24 k-points) and 2.7 min (32 k-points, spin-polarised) on 4 vCPUs (Intel Xeon).", "r²SCAN single point (20 atoms, 120 k-points): 25 s on 16 vCPUs (Intel Xeon).", "r²SCAN relaxation (20 atoms, 32 k-points, 12 steps): 94 s on 16 vCPUs (Intel Xeon).", "r²SCAN single point with band energies (20 atoms, 3×3×3 k-mesh, bands at 76 k-points): 23 s on 16 vCPUs (AMD EPYC).", "r²SCAN single point with band energies (20 atoms, 3×3×3 k-mesh, bands at 6 k-points): 50 s on 4 vCPUs (Intel Xeon).", "r²SCAN+SOC single point with band energies (20 atoms, 24 k-points, bands at 9 k-points): 87 s on 16 vCPUs (Intel Xeon).", "Together these used 78 vCPU-minutes."]}}